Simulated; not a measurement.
{"formula": "Ba(O2)2", "space_group": "P2_1/c", "property": "effective masses", "method": {"name": "r²SCAN without spin–orbit coupling or phonons, as the bare bands' conductivity masses, averaged over each edge's carriers at 300 K", "program": "The DFT code and BoltzTraP2 26.3.1", "known_error": "We have no test on magnets or on bands as narrow as its electrons' and holes', whose masses depend strongly on the functional, and whose real carriers often hop as small polarons."}, "notes": ["A carrier's mass is the harmonic mean over directions.", "The distance to the next band is the least at one k-point, among the states within 0.1 eV of the edge.", "A density-of-states mass is that of one band with both spins which would hold as many carriers.", "The moments are held in their order, which a real crystal may have lost at 300 K. Another order, even of nearly the same energy, can halve or double a heavy mass.", "Coordinates of k are in the reciprocal axes of the conventional cell.", "The remaining notes are on the crystal's structure and ground state.", "Where the moments lie on non-metals, the gap in r²SCAN can be far narrower than a hybrid functional's.", "r²SCAN can choose the wrong magnetic order, or give one to a crystal that really has none."], "caution": "Some of these results are doubtful; see the notes after them.", "structure": {"cell": {"a": 4.229, "b": 10.236, "c": 8.099, "beta": 104.63}, "sites": [["Ba", "4e", 0.1848, 0.1618, 0.3193], ["O", "4e", 0.1315, 0.0728, 0.7303], ["O", "4e", 0.2267, 0.7081, 0.5076], ["O", "4e", 0.2945, 0.0129, 0.6326], ["O", "4e", 0.4209, 0.7122, 0.4024]], "relaxed_in": "r²SCAN", "starting_structure": "a calculated one from the Alexandria database"}, "values": {"electron_mass_mₑ": 7.3, "electron_masses_by_direction_mₑ": {"at 35° from c": 4.6, "along b": 8.4, "at 35° from the normal to the bc plane": 14}, "electron_density_of_states_mass_mₑ": 6.2, "effective_density_of_conduction_states_at_300_K_per_cm3": 3.8e+20, "conduction_bottom_at": "near k = (0.34, 0.01, −0.63)", "distance_to_the_next_conduction_band_of_its_spin_eV": 0.0, "distance_to_the_conduction_bottom_of_the_other_spin_eV": 3.93, "hole_mass_mₑ": 7.0, "hole_masses_by_direction_mₑ": {"at 7° from a": 3.5, "along b": 12, "at 7° from the normal to the ab plane": 17}, "hole_density_of_states_mass_mₑ": 5.6, "effective_density_of_valence_states_at_300_K_per_cm3": 3.3e+20, "valence_top_at": "near k = (0.43, 0.01, −0.31)", "distance_to_the_next_valence_band_of_its_spin_eV": 0.0, "distance_to_the_valence_top_of_the_other_spin_eV": 0.5}, "ground_state": {"method": "r²SCAN", "program": "dft", "energy_above_hull_meV_per_atom": 57, "magnetic_order": "ferromagnetic", "kind_of_order_is_decided_in_this_method": false}, "notes_on_the_results": {"notes": ["HSE06 puts the valence top at zone-boundary point k = (0.5, 0, 0), so the holes' masses may differ from these.", "The gap of these bands, 0.66 eV, is well under HSE06's, 2.30, so their edges may be other states than the real ones, or have other shapes.", "The remaining notes are on the crystal's structure and ground state.", "Started from a learned potential's guess instead, DFT relaxes the crystal into another form, with space group P2_1/c and 16.13 Å³ per atom, which is 14 meV per atom lower, and which the energy above the hull doesn't count."]}, "run_times": {"this_property": ["r²SCAN single point with band energies, 6 runs (20 atoms, 120 k-points, spin-polarised): from 16 s (bands at 2 k-points) to 60 s (bands at 320 k-points) on 16 vCPUs (AMD EPYC), summing to 3.8 min.", "BoltzTraP2, band interpolation and Boltzmann transport (20 atoms, 16 bands, 431 irreducible k-points): 7 s on 4 vCPUs (Intel Xeon).", "Together these used 62 vCPU-minutes."]}}